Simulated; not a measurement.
{"formula": "Sn2P2S6", "space_group": "P2_1/c", "property": "orbital make-up of the electronic states", "method": {"name": "r²SCAN, with Löwdin's projections of the states", "program": "our DFT code", "known_error": "In our tests on 61 crystals, our DFT code and VASP agreed within 0.05 eV on a centre and 1 point on a share nine times in ten, but another choice of orbitals often changes a share by 10 to 60% of itself, and typically moves a centre by 0.1 eV, or by 0.3 for an early metal's d and 0.7 for a metal's p."}, "notes": ["Our DFT code projects the states on free atoms' orbitals, made orthogonal by Löwdin's method, and our own script averages over energy, so counts and shares are approximate.", "A shell's centre is the mean energy of the middle 80% of its filled states, over all its element's atoms, and its marks are the means around their 10% and 90% points. Its count includes its share of the bonds, so a formally empty shell has one too.", "Energies are from the valence-band top, and states are counted down to −17 eV. A shell may have gaps between its marks, so its centre is a mean and needn't be a level. Weight in a distant band can pull a mark far out, and the centre too.", "The shares of the highest filled and the lowest empty state are means over any states that are degenerate with them. Those within 0.3 eV can differ, since a flatter band nearby can outweigh that state.", "The rest of the states lies in shells that aren't named, such as most elements' outer s, or in no orbital, as between the atoms.", "These states are calculated without spin–orbit coupling, which would split Sn 5p.", "The remaining notes are on the crystal's structure and ground state.", "A real form can lie above another if it is made at high pressure or temperature. DFT can also misrank two forms, as r²SCAN puts rutile above anatase, and hcp Co above bcc.", "The gap in r²SCAN is typically 20 to 30% too narrow, by our tests."], "caution": "The crystal's structure or ground state is in some doubt; see the notes after the results.", "values": {"filled_shells": {"Sn 5s": {"electrons_per_atom": 1.9, "centre_eV": -4.95, "lower_mark_eV": -8.2, "upper_mark_eV": -0.5}, "Sn 5p": {"electrons_per_atom": 1.5, "centre_eV": null, "lower_mark_eV": null, "upper_mark_eV": -1.0}, "P 3p": {"electrons_per_atom": 2.9, "centre_eV": null, "lower_mark_eV": null, "upper_mark_eV": -3.0}, "S 3p": {"electrons_per_atom": 4.5, "centre_eV": -2.61, "lower_mark_eV": -6.3, "upper_mark_eV": -0.7}}, "shares_within_0.3_eV_of_the_valence_band_top_percent": {"S 3p": 67, "Sn 5s": 21, "Sn 5p": 7, "P 3p": 2, "the rest": 4}, "shares_within_0.3_eV_of_the_conduction_band_bottom_percent": {"Sn 5p": 58, "S 3p": 17, "P 3p": 6, "Sn 5s": 1, "the rest": 18}, "shares_of_the_highest_filled_state_percent": {"S 3p": 67, "Sn 5s": 25, "Sn 5p": 3, "P 3p": 2, "the rest": 3}, "shares_of_the_lowest_empty_state_percent": {"Sn 5p": 59, "S 3p": 18, "P 3p": 3, "Sn 5s": 1, "the rest": 19}}, "structure": {"cell": {"a": 6.578, "b": 7.645, "c": 11.519, "beta": 123.82}, "sites": [["Sn", "4e", 0.2404, 0.1492, 0.2836], ["P", "4e", 0.1239, 0.6053, 0.071], ["S", "4e", 0.0976, 0.202, 0.9402], ["S", "4e", 0.2982, 0.6877, 0.9793], ["S", "4e", 0.3537, 0.0003, 0.7623]], "relaxed_in": "r²SCAN", "starting_structure": "a calculated one from the Materials Project"}, "ground_state": {"method": "r²SCAN", "program": "our DFT code", "energy_above_hull_meV_per_atom": 7, "magnetic_order": "none"}, "notes_on_the_results": {"notes": ["Part of Sn 5p lies far down, among the s bands, which pull its lower mark down to −11.9 eV, and can pull its centre too, which comes out at −3.70 eV, so neither is given as a value.", "Part of P 3p lies far down, among the s bands, which pull its lower mark down to −13.3 eV, and can pull its centre too, which comes out at −7.37 eV, so neither is given as a value.", "The remaining notes are on the crystal's structure and ground state.", "The crystal lies 7 meV per atom above another structure of this formula, a measured one (COD 7222638) in space group Pc."]}, "run_times": {"this_property": ["Our DFT code, r²SCAN single point with density of states (20 atoms, 48 k-points, 432-point k-mesh for the density of states): 36 s on 16 vCPUs (AMD EPYC)."]}}